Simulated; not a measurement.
{"formula": "Ag2ZrTeO6", "space_group": "Fm-3m", "property": "effective masses", "method": {"name": "r²SCAN without spin–orbit coupling or phonons, as the bare bands' conductivity masses, averaged over each edge's carriers at 300 K", "program": "The DFT code and BoltzTraP2 26.3.1", "known_error": "We have no test on bands as narrow as its holes', whose masses depend strongly on the functional, and whose real carriers often hop as small polarons, while in our tests the electrons' masses of 12 semiconductors were 8% off HSE06's."}, "notes": ["The distance to the next band is the least at one k-point, among the states within 0.1 eV of the edge.", "Spin–orbit coupling on its heavy atoms can change the masses markedly.", "The remaining notes are on the crystal's structure and ground state.", "r²SCAN puts Cu's and Ag's filled d levels too high, so such a compound's gap is typically 0.8 to 1.5 eV too narrow, and can close."], "structure": {"cell": {"a": 7.961}, "sites": [["Ag", "8c", 0.25, 0.25, 0.25], ["Zr", "4a", 0, 0, 0], ["Te", "4b", 0.5, 0.5, 0.5], ["O", "24e", 0.2603, 0, 0]], "relaxed_in": "r²SCAN", "starting_structure": "a calculated one from the Alexandria database"}, "values": {"electron_mass_mₑ": 0.35, "electron_density_of_states_mass_mₑ": 0.34, "effective_density_of_conduction_states_at_300_K_per_cm3": 5.1e+18, "conduction_bottom_at": "Γ", "distance_to_the_next_conduction_band_eV": 1.89, "hole_mass_mₑ": 3.0, "hole_density_of_states_mass_mₑ": 5.9, "effective_density_of_valence_states_at_300_K_per_cm3": 3.6e+20, "valence_top_at": "X", "distance_to_the_next_valence_band_eV": 0.0}, "ground_state": {"method": "r²SCAN", "program": "dft", "energy_above_hull_meV_per_atom": 36, "magnetic_order": "none"}, "run_times": {"this_property": ["r²SCAN single point with band energies, 4 runs (10 atoms, 4×4×4 k-mesh): from 5 s (bands at 18 k-points) to 17 s (bands at 132 k-points) on 4 vCPUs (AMD EPYC), summing to 42 s.", "r²SCAN single point with band energies, 2 runs (10 atoms, 4×4×4 k-mesh, bands at 320 k-points): 7 to 10 s each on 16 vCPUs.", "BoltzTraP2, band interpolation and Boltzmann transport (10 atoms, 7 bands, 270 irreducible k-points): 16 s on 4 vCPUs (AMD EPYC).", "Together these used 8.4 vCPU-minutes."]}}